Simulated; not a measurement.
{"formula": "CsPb2F7", "space_group": "Cmmm", "property": "band gap", "method": {"name": "HSE06, without phonons or spin–orbit coupling, but for the values that name the coupling", "program": "dft", "known_error": "In our tests HSE06 closed several narrow gaps, of up to 0.3 eV, and an optical one of 0.75 eV. A zero can also be false where the real crystal has a lower symmetry."}, "notes": ["The calculation keeps the crystal's symmetry, so it could miss a gap that needs orbitals or charges to order, or atoms to pair."], "caution": "The crystal's structure or ground state is in some doubt; see the notes after the results.", "values": {"band_gap_eV": 0.0, "band_gap_with_spin_orbit_eV": 0.0}, "structure": {"cell": {"a": 7.203, "b": 11.738, "c": 4.475}, "sites": [["Cs", "2a", 0, 0, 0], ["Pb", "4j", 0, 0.3082, 0.5], ["F", "2c", 0.5, 0, 0.5], ["F", "4i", 0, 0.2986, 0], ["F", "8q", 0.1874, 0.1482, 0.5]], "relaxed_in": "r²SCAN", "starting_structure": "a calculated one from the Alexandria database"}, "ground_state": {"method": "r²SCAN", "program": "dft", "energy_above_hull_meV_per_atom": 85, "band_gap_eV": 0.0, "band_gap_with_spin_orbit_eV": 0.0, "magnetic_order": "none"}, "notes_on_the_results": {"notes": ["When HSE06 is made self-consistent with spin–orbit coupling, there is still no gap.", "The remaining notes are on the crystal's structure and ground state.", "In our runs, under 1% of the halogen-rich crystals that began from a measured structure were metals without moments. So the real crystal may distort, split its valences or take moments, and have a gap, though HSE06 seldom opened one in such a metal's own structure."]}, "run_times": {"this_property": ["HSE06 single point with band energies (10 atoms, 90 k-points, bands at 5 k-points): 11 s on 16 vCPUs (AMD EPYC).", "r²SCAN+SOC single point with band energies (10 atoms, 160 k-points, with a search for the band edges over many further k-points): 9 s on 16 vCPUs (AMD EPYC).", "HSE06+SOC single point with band energies (10 atoms, 90 k-points, bands at 4 k-points): 2.2 min on 16 vCPUs (AMD EPYC).", "Together these used 41 vCPU-minutes."]}}